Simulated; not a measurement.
{"formula": "Tl2ReBr4Cl2", "space_group": "C2/m", "property": "refractive index and optical absorption", "method": {"name": "r²SCAN+rVV10 by independent particles, moved to HSE06's gap, without excitons, local fields, phonons or spin–orbit coupling", "program": "dft", "known_error": "We have no test on magnets, and in our tests on 54 other crystals with direct gaps over 1.2 eV, it missed the refractive index measured below the gap by 3% on average."}, "notes": ["In a magnet one shift for all transitions is crude, and those within an ion's own shell, which colour many such crystals, are missing. With Tl, spin–orbit coupling could lower the edge by anything from almost nothing to about 1.2 eV, and no value from this spectrum is corrected for that. If p, d or f levels of Tl and Re form a band edge, spin–orbit coupling mixes them, which can brighten a weak or forbidden transition, though not one that parity forbids, and can shrink the spread between polarisations.", "Spin–orbit coupling, which is left out, may change the gap and this spectrum.", "The onsets share the error of HSE06's gap. In our one test on a magnet of a 4d or 5d metal HSE06's gap was about 2 eV wider than the measured one, and in 44 magnetic insulators of 3d metals it missed by 0.7 eV on average.", "The remaining notes are on the crystal's structure and ground state.", "Without a U, the gap in r²SCAN+rVV10 of a compound with moments on an open d shell can be several times too narrow.", "With spin–orbit coupling a gap in r²SCAN+rVV10 is usually too narrow, so it needn't be nearer the real one than the gap without.", "The magnetic orders were compared without spin–orbit coupling, which is strong on Re, and can change which is lowest.", "r²SCAN+rVV10 can choose the wrong magnetic order, or give one to a crystal that really has none."], "structure": {"cell": {"a": 12.024, "b": 7.243, "c": 7.376, "beta": 127.24}, "sites": [["Tl", "4i", 0.2488, 0, 0.7277], ["Re", "2a", 0, 0, 0], ["Br", "8j", 0.0227, 0.2444, 0.7822], ["Cl", "4i", 0.2436, 0, 0.2805]], "relaxed_in": "r²SCAN+rVV10", "starting_structure": "a calculated one from the Alexandria database"}, "values": {"refractive_index_at_long_wavelengths": 2.2, "electronic_permittivity": 4.85, "refractive_index_at_589_nm": 2.32, "refractive_index_at_589_nm_by_polarisation": {"at 52° from a": 2.3, "along b": 2.32, "at 15° from c": 2.34}, "birefringence_at_long_wavelengths": 0.042, "birefringence_at_589_nm": 0.046, "abbe_number": null, "onset_of_direct_absorption_at_1_per_μm_eV": 2.85, "onset_above_band_gap_eV": 0.47, "onset_of_direct_absorption_at_10_per_μm_eV": 3.01, "direct_absorption_at_589_nm_per_μm": 0, "efficiency_of_an_ideal_solar_cell_0.5_μm_thick_by_direct_absorption_percent": 4.8}, "ground_state": {"method": "r²SCAN+rVV10", "program": "dft", "energy_above_hull_meV_per_atom": 0, "magnetic_order": "antiferromagnetic"}, "notes_on_the_results": {"notes": ["Every transition is moved up by 0.98 eV, which makes the least direct gap 2.72 eV, as in HSE06. The band gap in HSE06 is 2.38 eV, and without phonons nothing is absorbed between the two.", "The transition across r²SCAN+rVV10's least direct gap is weak: its Kane energy 2|p|²/m is 0.02 eV, as a mean over polarisations. That is summed over the 2 transitions within about 0.03 eV of the lowest. The first transition at that point whose mean Kane energy is 1 eV or more lies 2.81 eV higher.", "Some polarisation reaches 1 per μm at 2.82 eV, and at 2.96 eV all of them do, a spread of 0.15 eV. The first polarisation lies at 49° from a and the last at 15° from c, 63° apart.", "Up to 10 eV, the mean ε₂, smoothed by 0.1 eV, has peaks of 2.2 at 3.1 eV, 3.2 at 4.4 eV, 7.6 at 6.5 eV and 6.3 at 7.5 eV.", "The mean index rises by 0.1234 from 656 to 486 nm, for an Abbe number of 10.7, which doesn't count, since the crystal absorbs at or near those wavelengths.", "Sunlight (AM1.5G) offers 7.8 mA/cm² above the band gap of 2.38 eV, of which a film 500 nm thick on a mirror, with no reflection at its front, absorbs 2.6 by direct transitions. With only the radiative loss of a perfect absorber with that gap, a film's efficiency would be 4.8%. With so indirect a gap a real film also absorbs with a phonon's help, as silicon does, and could be far more efficient."]}, "run_times": {"this_property": ["HSE06 single point with band energies (18 atoms, 18 k-points, bands at 6 k-points, spin-polarised): 73 s on 16 vCPUs (Intel Xeon).", "r²SCAN+rVV10 single point with independent-particle optics (18 atoms, 72 k-points, 36-point k-mesh for the optics, 184 bands, k·p interpolation between the k-points, spin-polarised): 80 s on 16 vCPUs (Intel Xeon).", "r²SCAN+rVV10 single point with independent-particle optics (18 atoms, 72 k-points, 1 k-point for the optics, 44 empty bands, spin-polarised): 23 s on 16 vCPUs (AMD EPYC).", "Together these used 47 vCPU-minutes."]}}